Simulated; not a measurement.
{"formula": "Hf5RuRh4", "space_group": "P4/mmm", "property": "electric field gradients and quadrupole couplings", "method": {"name": "r²SCAN", "program": "dft", "known_error": "In our tests on 74 crystals, 83 quadrupole couplings of various elements lay typically 10% from the measured ones, and within 25% four times in five, though small ones can be far off."}, "notes": ["Spin–orbit coupling is left out, which can move the gradients at and beside Hf. In our tests it moved some heavy elements' by next to nothing, and Bi's in Bi₂Se₃ by over half."], "caution": "Some of these results are doubtful; see the notes after them.", "values": {"sites": null}, "structure": {"cell": {"a": 3.23, "c": 16.432}, "sites": [["Hf", "1a", 0, 0, 0], ["Hf", "2g", 0, 0, 0.2009], ["Hf", "2g", 0, 0, 0.4013], ["Ru", "1d", 0.5, 0.5, 0.5], ["Rh", "2h", 0.5, 0.5, 0.1016], ["Rh", "2h", 0.5, 0.5, 0.3018]], "relaxed_in": "r²SCAN", "starting_structure": "a calculated one from the Alexandria database"}, "ground_state": {"method": "r²SCAN", "program": "dft", "energy_above_hull_meV_per_atom": 58, "magnetic_order": "none"}, "notes_on_the_results": {"notes": ["The gradients are for atoms at rest. Vzz is the tensor's principal value of largest size, in 10²¹ V/m², and η its asymmetry. C_Q is the size of eQVzz/h, for ¹⁷⁷Hf, which has spin 7/2 and Q = +3370 mb (Stone, IAEA, INDC(NDS)-0833, 2021). A site's number counts its element's sites in the structure's order. None is given as a value, since a gradient at Hf didn't settle.", "At Hf1, Vzz = −2.15 along c and η = 0, so ¹⁷⁷Hf has C_Q = 175 MHz and its highest NQR line at 37.5 MHz. A coarser mesh of k-points changes it by 5%.", "At Hf2, Vzz = −0.87 along c and η = 0, so ¹⁷⁷Hf has C_Q = 71.3 MHz and its highest NQR line at 15.3 MHz. A coarser mesh of k-points changes it by 13%.", "The gradient at Hf3 didn't settle, since its Vzz of about −0.24 changes by 0.11 on a coarser mesh of k-points.", "Vzz at other sites: Ru +1.38, Rh1 +0.17, Rh2 −1.08. Vzz at Rh1 is unsure, since it changes much with the k-points.", "At another element's site that isn't called unsure, a coarser mesh of k-points may change the gradient by up to a quarter, or by 0.04 × 10²¹ V/m² where it is small."]}, "run_times": {"this_property": ["r²SCAN single point with electric field gradients, 2 runs (10 atoms): 12 s (1,176 k-points) and 16 s (2,352 k-points) on 16 vCPUs (AMD EPYC)."]}}